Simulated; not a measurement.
{"material": "ZrO2 with Y on 6.25% of the cation sites and compensating vacancies on 1.56% of the O sites, stress-free", "series": ["Fluorite oxides with 2 Y on cation sites and 1 anion vacancy, in a cell of 32 formula units, stress-free: the host changes", "ZrO2 with 2 X on cation sites and 1 anion vacancy, in a cell of 32 formula units, stress-free: the element X changes", "ZrO2 with 2n Y on cation sites and n anion vacancies, in a cell of 32 formula units, stress-free: the number n changes", "ZrO2 with 2 Y on cation sites and 1 anion vacancy, in a cell of 32 formula units, stress-free: the dopants' arrangement changes"], "method": "Plane-wave PAW DFT in our DFT code, with static nuclei, in a neutral periodic cell of 32 formula units, Zr30Y2O63. Structures were searched with the learned potential PET-MAD, which also proposed the steps, and relaxed on r²SCAN+rVV10's forces at the k-point (¼, ¼, ¼). Values in r²SCAN, PBEsol and LDA are each relaxed again in that functional, on its own lattice, and HSE06's are single points on the r²SCAN+rVV10 structures. Energies, gaps and charges are taken on four k-points that include Γ, after a search for lower electronic states, which also tries spin in the main method, and in the others if the gap is narrow. A gap is between the last filled and the first empty level there, a defect's included. The smooth cutoff is centred at 570 eV, or 510 eV in HSE06. The cell's edges are free and its angles held. The polar phase's long axis is a, its polar and spacer layers alternate along b, and its polar axis is c. Space groups are those of the pure oxides. The starting state was tested for a plateau by relaxing its atoms further, towards 0.001 eV/Å, and then its cell if they moved, and any fall of over 0.5 meV per formula unit was kept. The reversed states and any minimum on a route weren't tested so. The cations are in one fixed quasi-random arrangement. Coordinations are Hoppe's effective ones, with their weighted bond lengths. The dopants' and vacancies' sites aren't searched again in the reversed state, so it can differ in energy. Uniform reversal is a climbing elastic band on which the rows of anions along c are held in step, as is the ions' net shift along a and b. The atoms are otherwise free. A barrier is its top over the starting state. That top wasn't tested for a second unstable direction, so a lower way may lie beside it. The polarisation is half the charge that a reversal moves along c, by Berry phases. Those phases, and the images' and the reversed state's energies, are at (¼, ¼, ¼). The steepest slope is the field along c at which the band's own path would run downhill throughout. Nothing is relaxed in a field, so it only estimates the intrinsic coercive field. Real films switch by nuclei and moving walls, at lower fields. The free path holds no atoms, and its barrier depends on the cell's size. It was searched with PET-MAD, on which its way between the saddles rests. The other methods have only the saddle that is highest in the main one.", "known_errors": ["The checks against measurements give mean differences, for r²SCAN+rVV10 unless another method is named. Our marks were set beforehand. A value's is in brackets, and changes between compositions or stresses have to be within 50% of their size, with 80% going the right way.", "The polarisation by the tetragonal route, against spontaneous ones inferred from Y-doped HfO2 films: 12% off on 3 values (mark 20%). This met our marks.", "That polarisation, against √3 times the remanent one of (111) HfO2 films with Ce, Y or Zr: 2.1 times as large on 5 values (mark 20%); the changes are 46% off; 2 of 2 go the right way. This missed our marks. A remanent value counts only the part of a film that is polar and switches.", "The steepest slope of a uniform reversal's energy against its polarisation, on the route where it's least, against the coercive fields along c of (111) HfO2 films with Ce, Y or Zr: 7.7 times as large on 5 values (mark 50%). This missed our marks. Films switch by nuclei and moving walls.", "Barriers have no measured values. Other dopants weren't checked, nor the effects of vacancies or strain.", "VASP's r²SCAN+rVV10 differs by 4% on 22 barriers (of 74 meV per formula unit on average).", "In undoped crystals, on 24 barriers (of 106 meV per formula unit on average), the differences from the RPA are 5% for r²SCAN+rVV10, 7% for r²SCAN, 5% for PBEsol, 9% for LDA and 12% for HSE06.", "The free path is searched twice, the second time harder, and the lower sound one is kept. ", "Our DFT code warns that the Berry phases' mesh is coarse, but 2×2×4 k-points changed 15 polarisations by 0.3% at most.", "Another quasi-random arrangement of the dopants changed 48 uniform barriers by 11% on average, and 37 meV per formula unit at most."], "starting_state": {"r²SCAN+rVV10": {"a_b_c_A": [5.281, 5.076, 5.111], "volume_per_cation_site_A3": 34.25, "by_element": {"Y": {"coordination": 6.4, "bond_A": 2.26, "bader_charge_e": 2.24}, "Zr": {"coordination": 6.6, "bond_A": 2.144, "bader_charge_e": 2.69}, "O": {"coordination": 3.4, "bond_A": 2.148, "bader_charge_e": -1.35}}, "mean_anion_shifts_from_fluorite_A": {"tetragonal_along_a": 0.345, "polar_along_c": 0.269, "antipolar_along_c": 0.263}}, "gap_eV": {"r²SCAN+rVV10": 3.73, "HSE06": 4.83}}, "uniform_reversal": {"by the tetragonal structure": {"motion": "The threefold oxygens go back through their fluorite sites, and the same layers end polar.", "barrier_meV_per_formula_unit": {"r²SCAN+rVV10": 30.8, "r²SCAN": 30.8, "PBEsol": 30.2, "HSE06": 30.5}, "polarisation_uC_per_cm2": {"r²SCAN+rVV10": 48.0, "r²SCAN": 46.2, "PBEsol": 48.8, "LDA": 50.2}, "steepest_slope_as_a_field_there_and_back_MV_per_cm": {"r²SCAN+rVV10": [7.6, 5.6], "r²SCAN": [7.7, 5.7], "PBEsol": [7.5, 5.8], "LDA": [8.6, 8.0]}, "reversed_state's_energy_meV_per_formula_unit": {"r²SCAN+rVV10": 14.2, "r²SCAN": 14.0, "PBEsol": 13.0, "LDA": 12.9}, "r²SCAN+rVV10": {"tetragonal_minimum": "yes", "anions'_mean_travel_against_the_cations_A": 0.528, "effective_charge_of_an_anion_over_that_travel_e": -1.97, "images": {"charge_switched_uC_per_cm2": [0.0, 6.3, 12.4, 18.3, 23.5, 35.0, 46.6, 57.8, 66.9, 74.6, 82.6, 89.5, 95.9], "energy_meV_per_formula_unit": [0.0, 4.6, 14.3, 21.7, 23.9, 15.8, 7.6, 15.1, 26.4, 30.8, 26.3, 18.3, 14.2], "largest_force_left_eV_per_A": 0.04}}, "top": {"r²SCAN+rVV10": {"a_b_c_A": [5.244, 5.105, 5.114], "volume_per_cation_site_A3": 34.23, "by_element": {"Y": {"coordination": 6.7, "bond_A": 2.266, "bader_charge_e": 2.24}, "Zr": {"coordination": 6.4, "bond_A": 2.14, "bader_charge_e": 2.69}, "O": {"coordination": 3.3, "bond_A": 2.146, "bader_charge_e": -1.35}}, "mean_anion_shifts_from_fluorite_A": {"tetragonal_along_a": 0.292, "polar_along_c": -0.136, "antipolar_along_c": -0.109}}, "gap_eV": {"r²SCAN+rVV10": 4.06, "HSE06": 5.16}}}, "with the layers changing roles": {"motion": "The spacer layers turn polar as the polar ones turn into spacers. Halfway is the Pbcn structure, or the tetragonal one where the antipolar shift vanishes.", "barrier_meV_per_formula_unit": {"r²SCAN+rVV10": 32.9, "r²SCAN": 32.4, "PBEsol": 32.5, "HSE06": 31.9}, "polarisation_uC_per_cm2": {"r²SCAN+rVV10": 47.4, "r²SCAN": 45.5, "PBEsol": 48.2, "LDA": 49.8}, "steepest_slope_as_a_field_there_and_back_MV_per_cm": {"r²SCAN+rVV10": [7.4, 5.7], "r²SCAN": [7.6, 5.6], "PBEsol": [7.3, 5.7], "LDA": [8.9, 7.1]}, "reversed_state's_energy_meV_per_formula_unit": {"r²SCAN+rVV10": 16.2, "r²SCAN": 15.6, "PBEsol": 16.4, "LDA": 17.5}, "antipolar_shift_near_halfway_A": {"r²SCAN+rVV10": 0.02, "r²SCAN": 0.02, "PBEsol": 0.02, "LDA": 0.01}, "r²SCAN+rVV10": {"anions'_mean_travel_against_the_cations_A": 0.523, "effective_charge_of_an_anion_over_that_travel_e": -1.97, "images": {"charge_switched_uC_per_cm2": [0.0, 3.2, 6.4, 9.7, 13.0, 16.5, 20.2, 24.0, 28.4, 32.8, 38.1, 43.2, 51.7, 57.1, 61.8, 66.3, 70.4, 74.3, 77.9, 81.6, 85.0, 88.3, 91.6, 94.9], "energy_meV_per_formula_unit": [0.0, 1.3, 4.8, 9.5, 14.8, 19.7, 23.4, 25.1, 24.5, 21.6, 17.6, 13.2, 13.0, 17.7, 23.7, 28.9, 32.1, 32.9, 31.6, 28.4, 24.4, 20.5, 17.5, 16.2], "largest_force_left_eV_per_A": 0.08}}, "top": {"r²SCAN+rVV10": {"a_b_c_A": [5.251, 5.108, 5.111], "volume_per_cation_site_A3": 34.27, "by_element": {"Y": {"coordination": 6.7, "bond_A": 2.27, "bader_charge_e": 2.24}, "Zr": {"coordination": 6.3, "bond_A": 2.137, "bader_charge_e": 2.69}, "O": {"coordination": 3.3, "bond_A": 2.144, "bader_charge_e": -1.35}}, "mean_anion_shifts_from_fluorite_A": {"tetragonal_along_a": 0.297, "polar_along_c": -0.133, "antipolar_along_c": 0.122}}, "gap_eV": {"r²SCAN+rVV10": 4.01, "HSE06": 5.12}}}, "across the cation planes": {"motion": "The threefold oxygens go on through a plane of cations, by the Pbcm structure. That moves charge the opposite way to the other two routes.", "barrier_meV_per_formula_unit": {"r²SCAN+rVV10": 132.9, "r²SCAN": 144.4, "PBEsol": 136.3, "LDA": 134.1, "HSE06": 164.5}, "polarisation_uC_per_cm2": {"r²SCAN+rVV10": 66.6, "r²SCAN": 67.9, "PBEsol": 66.5, "LDA": 66.8}, "steepest_slope_as_a_field_there_and_back_MV_per_cm": {"r²SCAN+rVV10": [15.3, 14.1], "r²SCAN": [15.9, 15.1], "PBEsol": [15.6, 14.7], "LDA": [16.0, 14.8]}, "reversed_state's_energy_meV_per_formula_unit": {"r²SCAN+rVV10": 2.5, "r²SCAN": 2.6, "PBEsol": 2.4, "LDA": 2.2}, "r²SCAN+rVV10": {"anions'_mean_travel_against_the_cations_A": 0.72, "effective_charge_of_an_anion_over_that_travel_e": -2.01, "images": {"charge_switched_uC_per_cm2": [0.0, 8.2, 18.3, 31.6, 48.0, 66.6, 84.4, 100.6, 114.4, 125.0, 133.2], "energy_meV_per_formula_unit": [0.0, 7.4, 33.5, 75.7, 115.2, 132.8, 115.9, 75.5, 34.5, 9.7, 2.5], "largest_force_left_eV_per_A": 0.08}}, "top": {"r²SCAN+rVV10": {"a_b_c_A": [5.313, 5.022, 5.015], "volume_per_cation_site_A3": 33.46, "by_element": {"Y": {"coordination": 6.2, "bond_A": 2.267, "bader_charge_e": 2.23}, "Zr": {"coordination": 6.1, "bond_A": 2.126, "bader_charge_e": 2.67}, "O": {"coordination": 3.1, "bond_A": 2.119, "bader_charge_e": -1.34}}, "mean_anion_shifts_from_fluorite_A": {"tetragonal_along_a": 0.359, "polar_along_c": 0.618, "antipolar_along_c": 0.618}}, "gap_eV": {"r²SCAN+rVV10": 3.62, "HSE06": 4.65}}}}, "easiest_uniform_route": {"r²SCAN+rVV10": "by the tetragonal structure", "r²SCAN": "by the tetragonal structure or with the layers changing roles (within 2 meV)", "PBEsol": "by the tetragonal structure", "HSE06": "by the tetragonal structure or with the layers changing roles (within 2 meV)"}, "lowest_free_path_found": {"search": "PET-MAD relaxed 14 paths, towards 3 reversed states. The one that was kept, by its r²SCAN+rVV10 top, began as the route by the tetragonal structure, taken as a moving front. It has 2 high summits in PET-MAD, of which r²SCAN+rVV10 refined 1.", "barrier_meV_per_formula_unit": {"r²SCAN+rVV10": 27.5, "r²SCAN": 27.8, "PBEsol": 26.8, "LDA": 22.5, "HSE06": 27.3}, "r²SCAN+rVV10": {"barrier_eV_per_cell": 0.88, "barrier_over_the_lowest_uniform_one": 0.89, "rows_of_oxygen_at_the_top": {"under a fifth of the way": 0, "on their way": 6, "over four fifths of the way": 2}}, "top": {"r²SCAN+rVV10": {"a_b_c_A": [5.243, 5.104, 5.115], "volume_per_cation_site_A3": 34.22, "by_element": {"Y": {"coordination": 6.7, "bond_A": 2.27, "bader_charge_e": 2.24}, "Zr": {"coordination": 6.4, "bond_A": 2.14, "bader_charge_e": 2.69}, "O": {"coordination": 3.3, "bond_A": 2.147, "bader_charge_e": -1.35}}, "mean_anion_shifts_from_fluorite_A": {"tetragonal_along_a": 0.294, "polar_along_c": -0.142, "antipolar_along_c": -0.115}}, "gap_eV": {"r²SCAN+rVV10": 4.13, "HSE06": 5.23}}}, "changes": {"from": "ZrO2, stress-free", "the barrier to uniform reversal by the tetragonal structure, in meV per formula unit": {"r²SCAN+rVV10": -11.4, "r²SCAN": -10.0, "PBEsol": -11.3, "HSE06": -10.6, "methods_agree_on_the_sign": "yes"}, "the barrier to uniform reversal with the layers changing roles, in meV per formula unit": "Not compared, as the two cases' bands pass by different structures halfway.", "the barrier to uniform reversal across the cation planes, in meV per formula unit": {"r²SCAN+rVV10": 3.8, "r²SCAN": 2.0, "PBEsol": 1.5, "LDA": 3.4, "HSE06": 0.7, "methods_agree_on_the_sign": "too close to tell"}, "the barrier on the lowest free path found, in meV per formula unit": {"r²SCAN+rVV10": -14.7, "r²SCAN": -13.0, "PBEsol": -14.8, "LDA": -15.8, "HSE06": -13.6, "methods_agree_on_the_sign": "yes", "note": "The two paths differ in kind, as only one has its rows in step at its top."}, "the polarisation that reverses by the tetragonal structure, in μC/cm²": {"r²SCAN+rVV10": -5.7, "r²SCAN": -5.5, "PBEsol": -5.7, "LDA": -6.2, "methods_agree_on_the_sign": "yes"}, "the polarisation that reverses across the cation planes, in μC/cm²": {"r²SCAN+rVV10": 0.1, "r²SCAN": 0.1, "PBEsol": 0.3, "LDA": 0.7, "methods_agree_on_the_sign": "too close to tell"}}, "r²SCAN+rVV10_structure_at_the_top_by_the_tetragonal_structure": {"cell_A": [[10.489, 0.0, 0.0], [0.0, 10.21, 0.0], [0.0, 0.0, 10.228]], "fractional_positions": {"Y": "0.9900 0.0058 0.0253; 0.2510 0.5073 0.2797", "Zr": "0.9906 0.0060 0.5290; 0.0150 0.2454 0.2780; 0.0026 0.2535 0.7756; 0.9941 0.5084 0.0294; 0.9914 0.5036 0.5247; 0.0120 0.7508 0.2741; 0.0061 0.7461 0.7772; 0.2561 0.0027 0.2753; 0.2553 0.0007 0.7720; 0.2349 0.2362 0.0102; 0.2404 0.2442 0.5290; 0.2566 0.5068 0.7792; 0.2417 0.7508 0.0250; 0.2402 0.7421 0.5278; 0.4922 0.0046 0.0253; 0.4894 0.0039 0.5261; 0.5129 0.2403 0.2833; 0.5013 0.2500 0.7787; 0.5110 0.5113 0.0150; 0.4920 0.5047 0.5243; 0.5099 0.7424 0.2759; 0.5039 0.7518 0.7722; 0.7637 0.0078 0.2821; 0.7569 0.0070 0.7765; 0.7373 0.2467 0.0319; 0.7406 0.2444 0.5319; 0.7616 0.5053 0.2775; 0.7602 0.5086 0.7772; 0.7425 0.7550 0.0252; 0.7417 0.7456 0.5249", "O": "0.1445 0.1230 0.1495; 0.1072 0.1095 0.3960; 0.1419 0.1120 0.6452; 0.1110 0.1264 0.8929; 0.1105 0.3696 0.1310; 0.1593 0.3520 0.3879; 0.0829 0.3576 0.6268; 0.1574 0.3649 0.8760; 0.1413 0.6243 0.1399; 0.1048 0.6196 0.4008; 0.1439 0.6110 0.6480; 0.1073 0.6178 0.8956; 0.0976 0.8630 0.1367; 0.1729 0.8570 0.3783; 0.0832 0.8568 0.6260; 0.1584 0.8624 0.8780; 0.3908 0.1546 0.1431; 0.3575 0.1337 0.4008; 0.3928 0.1317 0.6517; 0.3543 0.1253 0.8954; 0.4170 0.3895 0.3700; 0.3376 0.3863 0.6343; 0.3989 0.3781 0.9071; 0.3992 0.6158 0.1467; 0.3645 0.6434 0.4059; 0.3937 0.6296 0.6527; 0.3599 0.6320 0.8993; 0.3374 0.8979 0.1208; 0.4227 0.8991 0.3657; 0.3366 0.8875 0.6246; 0.4087 0.8888 0.8750; 0.6401 0.1117 0.1516; 0.6120 0.1108 0.4041; 0.6392 0.1178 0.6532; 0.6007 0.1291 0.9030; 0.5744 0.3608 0.1316; 0.6704 0.3539 0.3769; 0.5832 0.3590 0.6300; 0.6543 0.3765 0.8866; 0.6513 0.6162 0.1427; 0.6083 0.6090 0.3937; 0.6437 0.6140 0.6438; 0.6107 0.6281 0.8912; 0.5789 0.8531 0.1216; 0.6691 0.8523 0.3705; 0.5841 0.8585 0.6244; 0.6548 0.8742 0.8829; 0.8852 0.1473 0.1557; 0.8604 0.1385 0.4049; 0.8922 0.1361 0.6510; 0.8485 0.1428 0.8968; 0.8359 0.3980 0.1194; 0.9189 0.3974 0.3684; 0.8349 0.3922 0.6266; 0.9130 0.3977 0.8743; 0.8976 0.6368 0.1514; 0.8562 0.6353 0.4011; 0.8935 0.6359 0.6495; 0.8571 0.6361 0.9018; 0.8322 0.8918 0.1303; 0.9206 0.8976 0.3717; 0.8289 0.8990 0.6158; 0.9031 0.8877 0.8649"}}, "run_times": ["tighter r²SCAN+rVV10 relaxations of the phases in our DFT code, 12 runs (95 atoms): 65 to 173 s each on 8 vCPUs (Intel Xeon).", "one route's r²SCAN+rVV10 relaxations and elastic bands in our DFT code, with starts and steps from PET-MAD, 3 runs (95 atoms): 855 to 2,200 s each on 4 vCPUs (AMD EPYC).", "one route's r²SCAN+rVV10 relaxations and elastic bands in our DFT code, with starts and steps from PET-MAD (95 atoms): 1,132 s on 8 vCPUs (AMD EPYC).", "a search for paths with PET-MAD, and its r²SCAN+rVV10 saddles in our DFT code, 2 runs (95 atoms): 841 to 1,268 s each on 16 vCPUs (AMD EPYC, Intel Xeon).", "r²SCAN+rVV10 single points in our DFT code, with a search for lower electronic states and Bader charges (95 atoms): 772 s on 16 vCPUs (AMD EPYC).", "the phases, bands and saddle relaxed again in r²SCAN, in our DFT code, with steps from PET-MAD (95 atoms): 1,764 s on 8 vCPUs (AMD EPYC).", "tighter r²SCAN relaxations of the phases in our DFT code (95 atoms): 302 s on 8 vCPUs (Intel Xeon).", "r²SCAN single points in our DFT code, with a search for lower electronic states (95 atoms): 296 s on 16 vCPUs (AMD EPYC).", "the phases, bands and saddle relaxed again in PBEsol, in our DFT code, with steps from PET-MAD (95 atoms): 1,383 s on 8 vCPUs (AMD EPYC).", "tighter PBEsol relaxations of the phases in our DFT code (95 atoms): 154 s on 8 vCPUs (Intel Xeon).", "PBEsol single points in our DFT code, with a search for lower electronic states (95 atoms): 67 s on 16 vCPUs (AMD EPYC).", "the phases, bands and saddle relaxed again in LDA, in our DFT code, with steps from PET-MAD (95 atoms): 1,410 s on 8 vCPUs (AMD EPYC).", "tighter LDA relaxations of the phases in our DFT code (95 atoms): 142 s on 8 vCPUs (Intel Xeon).", "LDA single points in our DFT code, with a search for lower electronic states (95 atoms): 59 s on 16 vCPUs (AMD EPYC).", "HSE06 single points in our DFT code, with a search for lower electronic states (95 atoms): 56 s on one H200.", "r²SCAN+rVV10 single points in our DFT code, with a search for lower electronic states and Berry phases (95 atoms): 1,161 s on 16 vCPUs (AMD EPYC).", "r²SCAN single points in our DFT code, with a search for lower electronic states and Berry phases (95 atoms): 1,452 s on 16 vCPUs (AMD EPYC).", "PBEsol single points in our DFT code, with a search for lower electronic states and Berry phases (95 atoms): 329 s on 16 vCPUs (AMD EPYC).", "LDA single points in our DFT code, with a search for lower electronic states and Berry phases (95 atoms): 221 s on 16 vCPUs (AMD EPYC).", "r²SCAN+rVV10 single points in our DFT code, with a search for lower electronic states, 2 runs (95 atoms): 114 to 122 s each on 8 vCPUs (AMD EPYC)."]}